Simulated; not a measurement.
{"formula": "ZnInGaTe4", "space_group": "I-4", "property": "refractive index and optical absorption", "method": {"name": "r²SCAN+rVV10 by independent particles, moved to HSE06's gap, without excitons, local fields, phonons or spin–orbit coupling", "program": "dft", "known_error": "In our tests on 54 crystals with direct gaps over 1.2 eV, it missed the refractive index measured below the gap by 3% on average, while Abbe numbers were about a quarter too high, and absorption near the edge was often only half the measured."}, "notes": ["If p, d or f levels of Te form a band edge, spin–orbit coupling mixes them, which can shrink the spread between polarisations.", "The onsets share the error of HSE06's gap. In our tests on 150 semiconductors to which it gave 1 to 4 eV, HSE06 missed the measured gap by 0.3 eV on average, and was up to about 1 eV too narrow in ionic ones.", "The remaining notes are on the crystal's structure and ground state.", "The gap in r²SCAN+rVV10 is typically 20 to 30% too narrow, by our tests.", "With spin–orbit coupling a gap in r²SCAN+rVV10 is usually too narrow, so it needn't be nearer the real one than the gap without."], "caution": "Some of these results are doubtful; see the notes after them.", "values": {"refractive_index_at_long_wavelengths": 2.93, "electronic_permittivity": 8.58, "refractive_index_at_589_nm": 3.46, "refractive_index_at_589_nm_by_polarisation": {"across c": 3.44, "along c": 3.49}, "birefringence_at_long_wavelengths": 0.008, "birefringence_at_589_nm": 0.059, "abbe_number": null, "onset_of_direct_absorption_at_1_per_μm_eV": 1.93, "onset_above_band_gap_eV": 0.06, "onset_of_direct_absorption_at_10_per_μm_eV": 2.62, "direct_absorption_at_589_nm_per_μm": 2.5, "efficiency_of_an_ideal_solar_cell_0.5_μm_thick_by_direct_absorption_percent": 22.9}, "structure": {"cell": {"a": 6.135, "c": 11.895}, "sites": [["Zn", "2a", 0, 0, 0], ["In", "2b", 0, 0, 0.5], ["Ga", "2c", 0, 0.5, 0.25], ["Te", "8g", 0.227, 0.2507, 0.8619]], "relaxed_in": "r²SCAN+rVV10", "starting_structure": "a calculated one from the Open Quantum Materials Database"}, "ground_state": {"method": "r²SCAN+rVV10", "program": "dft", "energy_above_hull_meV_per_atom": 4, "magnetic_order": "none"}, "notes_on_the_results": {"notes": ["Every transition is moved up by 0.37 eV, which makes the least direct gap 1.87 eV, as in HSE06. That is also its band gap.", "The transition across r²SCAN+rVV10's least direct gap, at Γ, is allowed: its Kane energy 2|p|²/m is 6.01 eV, as a mean over polarisations (9.0 across c and 0.00 along c). That is summed over the 2 transitions within about 0.03 eV of the lowest. Another strong transition lies only 0.14 eV higher, and isn't counted.", "Some polarisation reaches 1 per μm at 1.90 eV, and at 2.04 eV all of them do, a spread of 0.13 eV. By axis, it is first reached at 1.90 eV across c and 2.04 eV along c.", "Up to 9 eV, the mean ε₂, smoothed by 0.1 eV, has peaks of 10 at 2.9 eV and 14 at 4.7 eV.", "Light of 589 nm lies above the direct gap, so the index there is the real part of a complex one, which we haven't tested and which can change fast with the wavelength. The mean index rises by 0.5642 from 656 to 486 nm, for an Abbe number of 4.4, which doesn't count, since the crystal absorbs at or near those wavelengths.", "Sunlight (AM1.5G) offers 17.7 mA/cm² above the band gap of 1.87 eV, of which a film 500 nm thick on a mirror, with no reflection at its front, absorbs 15.8. With only the radiative loss of a perfect absorber with that gap, a film's efficiency would be 22.9%.", "Spin–orbit coupling, which is left out, narrows the least direct gap by 0.31 eV, and may move the onsets by as much. The absorption at 589 nm could then be much stronger. A solar cell's efficiency could be far from this one."]}, "run_times": {"this_property": ["HSE06 single point with band energies (7 atoms, 75 k-points, bands at 4 k-points): 48 s on 16 vCPUs (AMD EPYC).", "r²SCAN+rVV10 single point with independent-particle optics, 2 runs (7 atoms, 75 k-points): 44 s (1 k-point for the optics, 12 empty bands) and 2.3 min (40 empty bands, k·p interpolation between the k-points) on 4 vCPUs (AMD EPYC).", "Together these used 25 vCPU-minutes."]}}